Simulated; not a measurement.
{"formula": "HgIn4P4S", "space_group": "R3m", "property": "dielectric response", "method": {"name": "r²SCAN perturbation theory for the field, and r²SCAN+rVV10 finite displacements for the vibrations, at 0 K", "program": "dft", "known_error": "In our tests against measurements, in r²SCAN, electronic permittivities of main-group and closed-shell compounds were typically 4% too high (65 crystals), and static ones under 20 were 4% off (85, mostly measured at room temperature)."}, "notes": ["In our tests on crystals that have gaps under 1.5 eV and no Pb or Bi, the electronic permittivity was up to 40% off.", "The indices and the reflectance, at normal incidence, hold well below the gap and above the vibrations, and the polarisability is by Clausius and Mossotti's relation. A single permittivity is a mean over directions, and the single index and the reflectance follow from the mean electronic permittivity. The principal indices are listed lowest first, and the birefringence is their spread.", "Tensors have x along a and y in the plane of a and b, and a Born tensor is that of the atom at its site's listed position, with a row for each direction of the field. An element's sites are numbered in the structure's order.", "The listed frequencies are harmonic, at Γ and transverse, with each degenerate set given once. Stability away from Γ wasn't calculated.", "The static permittivity is for a cell that keeps its shape, so it leaves out any part from a piezoelectric strain.", "The values leave out spin–orbit coupling.", "The remaining notes are on the crystal's structure and ground state.", "Without spin–orbit coupling, a narrow gap in r²SCAN+rVV10 of a compound of Sb, Te, Hg or Tl can be too wide as well as too narrow."], "caution": "Some of these results are doubtful; see the notes after them.", "values": {"static_permittivity": 14.4, "electronic_permittivity": 9.48, "ionic_permittivity": 4.96, "refractive_index": 3.08, "principal_refractive_indices": [3.064, 3.064, 3.108], "birefringence": 0.044, "reflectance_below_the_gap": 0.26, "electronic_polarisability_Å3_per_formula_unit": 45.0, "static_permittivity_tensor": [[15.1, 0, 0], [0, 15.1, 0], [0, 0, 13.1]], "electronic_permittivity_tensor": [[9.39, 0, 0], [0, 9.39, 0], [0, 0, 9.66]], "born_charges_e": [{"site": "Hg", "mean": 2.46, "tensor": [[2.52, 0, 0], [0, 2.52, 0], [0, 0, 2.34]]}, {"site": "In1", "mean": 2.56}, {"site": "In2", "mean": 2.49, "tensor": [[2.55, 0, 0], [0, 2.55, 0], [0, 0, 2.37]]}, {"site": "In3", "mean": 2.86, "tensor": [[2.68, 0, 0], [0, 2.68, 0], [0, 0, 3.21]]}, {"site": "In4", "mean": 2.56, "tensor": [[2.58, 0, 0], [0, 2.58, 0], [0, 0, 2.53]]}, {"site": "P1", "mean": -2.27, "tensor": [[-2.51, 0, 0], [0, -2.51, 0], [0, 0, -1.78]]}, {"site": "P2", "mean": -2.58, "tensor": [[-2.61, 0, 0], [0, -2.61, 0], [0, 0, -2.54]]}, {"site": "P3", "mean": -2.55, "tensor": [[-2.59, 0, 0], [0, -2.59, 0], [0, 0, -2.48]]}, {"site": "P4", "mean": -2.56, "tensor": [[-2.56, 0, 0], [0, -2.56, 0], [0, 0, -2.55]]}, {"site": "S", "mean": -2.96, "tensor": [[-2.61, 0, 0], [0, -2.61, 0], [0, 0, -3.67]]}], "infrared_active_frequencies_cm-1": [22, 36, 44, 52, 81, 96, 136, 156, 167, 288, 304, 307, 310, 312, 328, 333, 334, 341], "permittivity_that_each_adds": [0.98, 0.02, 0.04, 0.0, 0.03, 0.02, 0.02, 0.0, 1.35, 1.06, 1.1, 0.0, 0.19, 0.13, 0.01, 0.0, 0.0, 0.0], "other_optical_frequencies_cm-1": [], "highest_polar_longitudinal_frequency_cm-1": 342}, "structure": {"cell": {"a": 4.158, "c": 51.099}, "sites": [["Hg", "3a", 0, 0, 0], ["In", "3a", 0, 0, 0.1974], ["In", "3a", 0, 0, 0.3976], ["In", "3a", 0, 0, 0.5969], ["In", "3a", 0, 0, 0.7975], ["P", "3a", 0, 0, 0.0481], ["P", "3a", 0, 0, 0.2474], ["P", "3a", 0, 0, 0.4477], ["P", "3a", 0, 0, 0.8475], ["S", "3a", 0, 0, 0.6455]], "relaxed_in": "r²SCAN+rVV10", "starting_structure": "a calculated one, made by putting other elements into a structure from the Materials Project or the Crystallography Open Database and relaxing it with the learned potential PET-OMat"}, "ground_state": {"method": "r²SCAN+rVV10", "program": "dft", "energy_above_hull_meV_per_atom": 26, "magnetic_order": "none"}, "notes_on_the_results": {"notes": ["The least direct gap is only 0.77 eV in r²SCAN, whose gaps are usually too narrow, so the electronic permittivity and the figures that follow from it may be too large. In our tests r²SCAN's ε∞ was 7% above measurement in GaAs, but 29% in Cu₂O, whose band edge has d states.", "Of the 4.96 that the ions add to the mean permittivity, 1.35 comes from the vibration at 167 cm⁻¹ (kinetic energy 92% S), 1.10 from that at 304 cm⁻¹ (80% P and 20% In) and 1.06 from that at 288 cm⁻¹ (50% P, 28% S and 20% In). The lowest vibration that adds 0.1 or more is at 22 cm⁻¹ (69% Hg and 22% In), and adds 0.98. The polar vibrations' mean frequency, weighted by what each adds and taken over inverse squares, is 48 cm⁻¹.", "The lowest optical vibration's kinetic energy is 69% Hg and 22% In, and the highest one's 46% S, 42% P and 12% In."]}, "run_times": {"this_property": ["r²SCAN+rVV10 finite-difference Γ-point phonons with their ground state (10 atoms, 196 k-points): 78 s on 16 vCPUs (AMD EPYC).", "r²SCAN DFPT permittivity and Born charges with their ground state (10 atoms, 196 k-points, further k-points of its own for the field's response): 1.8 min on 16 vCPUs (AMD EPYC).", "Together these used 49 vCPU-minutes."]}}